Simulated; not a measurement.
{"formula": "HgBeSe2", "space_group": "I-42d", "property": "lattice thermal conductivity", "of": {"temperature_K": 600}, "method": {"name": "the phonons' Boltzmann equation with three-phonon, four-phonon and isotope scattering, and wave-like tunnelling between branches, on forces from r²SCAN", "program": "The DFT code, phono3py 4.13 and FourPhonon 1.3, with our own scripts for the force constants", "known_error": "In our tests near 300 K, some in PBEsol, crystals that were too anharmonic for this method or had imaginary modes came out at 0.3 to 4 times the measured value."}, "notes": ["Hg and Be are ordered here on sites with like surroundings, over which a real sample may mix them at random. The conductivity is the ordered model's. Scattering by disorder is left out, so the disordered alloy's may be several times lower, above all where it mixes unlike masses.", "Wavevectors q are in the reciprocal axes of the conventional cell.", "The values leave out spin–orbit coupling.", "The remaining notes are on the crystal's structure and ground state.", "The gap in r²SCAN is typically 20 to 30% too narrow, by our tests."], "caution": "Some of these results are doubtful; see the notes after them.", "values": {"conductivity_W_per_m_K": null}, "structure": {"cell": {"a": 5.743, "c": 10.849}, "sites": [["Hg", "4a", 0, 0, 0], ["Be", "4b", 0, 0, 0.5], ["Se", "8d", 0.3128, 0.25, 0.125]], "relaxed_in": "r²SCAN", "starting_structure": "a calculated one from the Alexandria database"}, "ground_state": {"method": "r²SCAN", "program": "dft", "energy_above_hull_meV_per_atom": 30, "magnetic_order": "none"}, "notes_on_the_results": {"notes": ["The conductivity isn't settled, since in displacements as large as thermal motion's at 600 K the cubic forces are 30.6% of the harmonic ones, and we trust force constants of the lattice at rest only up to 30%. Its phonons' widths are on average 7.3% of their frequencies. The fitted force constants give no imaginary phonon.", "The solution itself came to 0.75 W/(m K), as a mean over directions. That and the figures below may be far off, and count as no values. In our tests, crystals that were too anharmonic mostly came out at 0.4 to 0.9 times their measured conductivities, but CuI at 4 times. The force constants were fitted to the forces in 140 randomly displaced supercells, with Born charges found by perturbation theory with r²SCAN.", "By direction, the solution came to 0.77 W/(m K) in the plane of a and b, and 0.71 along c.", "The heat capacity is 1.80 MJ/(m³ K). In displacements as large as classical thermal motion's, the cubic forces are 31% of the harmonic ones. The strongest bonds set that figure, which says little of a loosely held atom. Over all the modes, most of which carry little heat, the phonons' widths are on average 7.3% of their frequencies. Four-phonon collisions make 35% of the scattering of those that carry the heat.", "Half of the heat is carried by phonons below 22 cm⁻¹, and nine tenths below 128, in a spectrum that reaches 495 and whose widest gap runs from 202 to 412. Half is carried by free paths of over 26 nm, in modes that hold 0.21% of the heat capacity. Half is carried by phonons that are faster than 1.7 km/s, and half by those that live longer than 10 ps. These medians follow whichever modes still carry the heat, so more scattering can raise them.", "By frequency, in steps of 20 cm⁻¹ from zero, the shares of the heat are 42, 24, 13, 2, 3, 3, 3, 2 and 2%, with 4% above 180. By branch, counted from the lowest at each wavevector, the first 6 carry 21, 25, 21, 4, 5 and 5%, and the other 18 together 19%.", "These are the 8 modes with the largest shares of the heat on this mesh of 1,210 wavevectors, each with its number of equivalent wavevectors, its frequency, speed and lifetime, and their joint share: branch 2 at q = (1/11, 0, 0), ×4, 11 cm⁻¹, 2.0 km/s, 91 ps, 8.5%; branch 3 at q = (1/11, 0, 0), ×4, 19 cm⁻¹, 3.6 km/s, 28 ps, 8.2%; branch 3 at q = (0, 0, 1/5), ×2, 20 cm⁻¹, 3.0 km/s, 42 ps, 5.2%; branch 1 at q = (1/11, 1/11, 0), ×4, 12 cm⁻¹, 1.6 km/s, 75 ps, 3.9%; branch 1 at q = (1/11, 0, 0), ×4, 11 cm⁻¹, 2.0 km/s, 42 ps, 3.6%; branch 1 at q = (1/11, 0, 1/5), ×8, 13 cm⁻¹, 1.4 km/s, 38 ps, 3.6%; branch 3 at q = (1/11, 0, 1/5), ×8, 29 cm⁻¹, 2.9 km/s, 9.7 ps, 3.5%; branch 2 at q = (1/11, 1/11, 1/5), ×8, 17 cm⁻¹, 1.6 km/s, 33 ps, 3.3%. The modes nearest Γ also stand for the longer waves that the mesh misses, so their shares, and those of the lowest frequencies, depend on the mesh. The four-phonon rates are sampled at random, so the lifetime and share of a mode that is scattered mostly that way can be far off.", "It would be 52% higher without four-phonon scattering, the same with one isotope of each element, and the same by relaxation times. Tunnelling between modes gives 23% of it, or 0.17 W/(m K), which is left out of the shares of the heat above. Our own correction for the longest sound waves, which phono3py's mesh samples poorly, gives 15% of the conductivity. In grains of 100 nm, whose walls scatter every phonon, it is 0.57 W/(m K), or 76% as much. Of the heat in those grains, tunnelling aside, half is carried below 34 cm⁻¹ and nine tenths below 156, and the lowest three branches carry 53%. With the bulk crystal's tunnelling, the conductivity within such a grain is 0.60 W/(m K) along a, 0.60 along b and 0.53 along c. Tunnelling isn't calculated again for the mean values without four-phonon scattering, with one isotope of each element and in grains, but is held at 0.17 W/(m K).", "By the fitted force constants, the lowest optical mode at Γ is 37 cm⁻¹, moving the atoms mostly perpendicular to c, with 82% of its kinetic energy on Hg and 18% on Se; and the lowest mode of the waves that double the cell, at q = (1/2, 0, 1/2), is 29 cm⁻¹, moving the atoms mostly along c, with 90% of its kinetic energy on Hg and 10% on Se. Under 40 cm⁻¹ the fit can be off by tens of cm⁻¹, and can hide a weak instability.", "At 600 K its phonons are strongly damped. Heat then also shifts their frequencies, which is left out, and can change the value by a third or more.", "A separate calculation of its harmonic spectrum, by frozen waves, found no imaginary mode at its own wavevectors."]}, "run_times": {"this_property": ["Drawing of randomly displaced supercells: 1 s on 4 vCPUs (AMD EPYC).", "r²SCAN single point, 54 runs: from 9 s (24 atoms, 32 k-points) to 22 s (40 atoms, 12 k-points) on 16 vCPUs (AMD EPYC), summing to 13 min.", "r²SCAN single point, 90 runs: from 13 s (24 atoms, 9 k-points) to 50 s (32 atoms, 12 k-points) on 4 vCPUs (AMD EPYC), summing to 42 min.", "r²SCAN DFPT permittivity and Born charges with their ground state (8 atoms, 147 k-points, further k-points of its own for the field's response): 33 s on 16 vCPUs (AMD EPYC).", "phono3py and FourPhonon, phonon Boltzmann transport with three-phonon scattering and randomly sampled four-phonon processes, after a fit of force constants to given forces (8 atoms, 1,210 three-phonon q-points): 2.1 min on 16 vCPUs (AMD EPYC).", "Together these used 7.0 vCPU-hours."]}}